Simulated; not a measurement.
{"formula": "Mg2CdS3", "space_group": "Fdd2", "property": "point defect", "of": {"defect": "Cd vacancy"}, "method": {"name": "HSE06 supercell at one k-point, with the atoms held where r²SCAN left them after a search in PBEsol, and corrected for its size", "program": "VASP 6.6.1, with our DFT code for the band gap and the permittivities, and pydefect 0.10.1 for the correction", "known_error": "This sort of defect wasn't checked systematically, but donors' levels deeper than 0.1 eV were 0.3 eV from measured ones on average, and anion vacancies' 0.5 eV; it binds localised holes less deeply than our study in r²SCAN, by up to 2 eV in the widest gaps."}, "notes": ["Charges from +4 to −2 were calculated, in a supercell of 72 atoms whose images lie 11.5 Å apart. There, at one mean-value k-point, away from Γ, VASP relaxed 53 defect structures with PBEsol, and then, with r²SCAN, the best at each charge that the defect held. A relaxation stops, often at its first step in the second functional, once it is predicted to gain under 4 meV more in the first or 8 meV in the second, and that gain is counted. One that runs out of steps may have up to 50 meV left. The size correction (after Kumagai and Oba) uses a static permittivity of 7.0 to 7.1 by axis.", "The remaining notes are on the crystal's structure and ground state.", "The gap in r²SCAN is typically 20 to 30% too narrow, by our tests."], "caution": "Some of these results are doubtful; see the notes after them.", "structure": {"cell": {"a": 8.102, "b": 24.308, "c": 11.464}, "sites": [["Mg", "8a", 0, 0, 0], ["Mg", "8a", 0, 0, 0.4994], ["Mg", "16b", 0.0008, 0.166, 0.4989], ["Cd", "16b", 0.0007, 0.3319, 0.4992], ["S", "16b", 0.0003, 0.2464, 0.3703], ["S", "16b", 0.0077, 0.0814, 0.8751], ["S", "16b", 0.0073, 0.4171, 0.8775]], "relaxed_in": "r²SCAN", "starting_structure": "a calculated one from the Alexandria database"}, "values": {"stable_charges": null, "transition_levels": null}, "ground_state": {"method": "r²SCAN", "program": "our DFT code", "energy_above_hull_meV_per_atom": 21, "magnetic_order": "none"}, "notes_on_the_results": {"notes": ["VASP then ran HSE06 on eight of the defect's structures and on the perfect cell, with the atoms held. Those are the states that were stable in r²SCAN or might become so, and the hybrid hasn't tested any other charge. The valence-band top is the perfect cell's highest level, moved by r²SCAN's step from its k-point to the true top, and the gap of 3.6 eV is HSE06's by our DFT code.", "Its levels in HSE06 aren't settled, since not every run finished soundly.", "Counting from the valence-band top, the study from r²SCAN's energies, in the same gap, has (+4/+3) at 0.04 eV; (+3/+2) at 0.19 eV; (+2/−1) unsettled at 0.99 eV; (−1/−2) at 2.11 eV. That study's energy at a charge of −1 isn't plain r²SCAN's, whose self-interaction tends to spread a carrier. The trapped hole's energy is taken from its orbital, as calculated in the same structure without that carrier.", "These further numbers aren't settled. By HSE06's own states, at +4, +3, +2, +1, 0, −1 and −2, (+4/+2) lies 0.21 eV above the valence-band top, (+2/0) lies 1.12 eV above the valence-band top, the metastable (−1/−2) lies 1.49 eV above the valence-band top and (0/−2) lies 1.59 eV above the valence-band top."]}, "run_times": {"this_property": ["Our DFT code, r²SCAN single point (24 atoms, 25 k-points): 18 s on 4 vCPUs (Intel Xeon 6975P-C).", "Our DFT code, HSE06 single point (24 atoms, 15 k-points): 1.9 min on 16 vCPUs (Intel Xeon).", "Our DFT code, r²SCAN single point with band energies (24 atoms, 32 k-points, bands at 4 k-points): 29 s on 4 vCPUs (Intel Xeon 6975P-C).", "Our DFT code, r²SCAN DFPT Γ-point phonons, permittivity and Born charges with their ground state (24 atoms, 25 k-points, further k-points of its own for the field's response): 98 s on 16 vCPUs (AMD EPYC).", "pydefect, finite-size charge corrections, 62 runs: 1 to 4 s each on 4 vCPUs, summing to 2.4 min.", "Its runs, timed or not, include those on the perfect crystal, and the semilocal search for the defect's structures."]}}